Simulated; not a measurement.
{"formula": "TbFe4Al8", "space_group": "I4/mmm", "property": "plasma frequency and Fermi velocity", "method": {"name": "r²SCAN", "program": "Our DFT code and BoltzTraP2 26.3.1", "known_error": "In our tests on 28 metals, its plasma frequencies missed the measured ones by 13% in the median and were mostly too high, most of all in the magnets Fe and FeSn, at 1.7 and 2.6 times the measured."}, "notes": ["BoltzTraP2 interpolated the bands from 285 irreducible k-points. The sums over the Fermi surface are at 300 K, without spin–orbit coupling. The plasma frequency is Drude's, unscreened. All electrons are taken to have one mean free path λ, which isn't calculated. Correlations that make electrons heavier are left out.", "These are the figures of the magnetic order that is given, and can change much with that order.", "The remaining notes are on the crystal's structure and ground state.", "Tb is calculated as trivalent, with its 4f electrons held in the core, so their moment and levels are left out. Its PAW file is pslibrary's, regenerated with an added f projector that was set by agreement with VASP.", "r²SCAN can give a metal moments that are too large, or that the real one lacks, and can choose the wrong order."], "values": {"plasma_frequency_eV": 3.93, "rms_fermi_velocity_1e5_m_per_s": 4.27, "resistivity_times_mean_free_path_1e-16_ohm_m2": 15.5, "lowest_plasma_frequency_eV": 3.03, "highest_plasma_frequency_eV": 4.31, "resistivity_times_mean_free_path_along_best_axis_1e-16_ohm_m2": 13.0, "resistivity_times_mean_free_path_along_worst_axis_1e-16_ohm_m2": 25.8, "spin_polarisation_of_current_percent": 19}, "structure": {"cell": {"a": 8.724, "c": 4.994}, "sites": [["Tb", "2a", 0, 0, 0], ["Fe", "8f", 0.25, 0.25, 0.25], ["Al", "8i", 0.3417, 0, 0], ["Al", "8j", 0.2776, 0.5, 0]], "relaxed_in": "r²SCAN", "starting_structure": "a calculated one from the Materials Project"}, "ground_state": {"method": "r²SCAN", "program": "our DFT code", "energy_above_hull_meV_per_atom": 0, "magnetic_order_without_4f_moments": "ferromagnetic"}, "notes_on_the_results": {"notes": ["The plasma frequency is 4.31 eV in the ab plane and 3.03 along c, with a root mean square of 3.93.", "The resistivity times λ is 13.0 × 10⁻¹⁶ Ω m² in the ab plane and 25.8 along c, with a harmonic mean of 15.5.", "The mean plasma frequency is 3.04 eV for the majority spin and 2.49 eV for the minority spin, which add in squares. In these sums the two spins have 0.14 and 0.34 states per eV and atom, with root-mean-square velocities of 6.17 and 3.21 × 10⁵ m/s. With one relaxation time, the current's spin polarisation is 19%, in favour of the majority spin."]}, "run_times": {"this_property": ["Our DFT code, r²SCAN single point with band energies, 5 runs (13 atoms, 500 k-points, spin-polarised): from 17 s (bands at 51 k-points) to 30 s (bands at 320 k-points) on 16 vCPUs (AMD EPYC), summing to 1.9 min.", "BoltzTraP2, band interpolation and Boltzmann transport, 3 runs (13 atoms): from 7 s (12 bands, 51 irreducible k-points) to 10 s (14 bands, 285 irreducible k-points) on 4 vCPUs (Intel Xeon), summing to 25 s.", "Together these used 33 vCPU-minutes."]}}